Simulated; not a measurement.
{"formula": "Ta4CuGe", "space_group": "P4/mcc", "property": "Bader charges", "method": {"name": "r²SCAN, with Bader's analysis of the density", "program": "our DFT code", "known_error": "In our tests on over 100 crystals, our DFT code's and VASP's mean charges of an element differed by 0.01 e in the median, and by about 0.3 e at most, in perchlorates, where our DFT code's match a calculation with all the electrons."}, "notes": ["A Bader charge is not an oxidation state: in a salt it's usually smaller, and in an alloy it also counts how the atoms share the space.", "Our own script averages the atoms' charges, and gives any maximum of the density on a bond between two like atoms of a non-metal or metalloid to those atoms.", "Electrons between the atoms, as in an electride, count as an atom's unless the density has a maximum there.", "The values leave out spin–orbit coupling."], "values": {"mean_charges_e": {"Ta": 0.64, "Cu": -1.27, "Ge": -1.28}, "mean_basin_volumes_Å3": {"Ta": 16.6, "Cu": 14.3, "Ge": 17.3}}, "structure": {"cell": {"a": 6.226, "c": 5.055}, "sites": [["Ta", "8m", 0.1508, 0.3357, 0], ["Cu", "2a", 0, 0, 0.25], ["Ge", "2c", 0.5, 0.5, 0.25]], "relaxed_in": "r²SCAN", "starting_structure": "a calculated one from the Alexandria database"}, "ground_state": {"method": "r²SCAN", "program": "our DFT code", "energy_above_hull_meV_per_atom": 75, "magnetic_order": "none"}, "notes_on_the_results": {"notes": ["The remaining notes are on the crystal's structure and ground state.", "The crystal lies 75 meV per atom above another structure of this formula, one built by analogy with a form of Zr₄CuGe, in space group I422."]}, "run_times": {"this_property": ["Our DFT code, r²SCAN single point with Bader charges (12 atoms, 432 k-points): 1.8 min on 4 vCPUs (Intel Xeon)."]}}